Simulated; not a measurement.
{"formula": "YMgCu2", "space_group": "P6_3/mmc", "property": "surface energy and work function", "of": {"face": "(1 0 -1 1)", "termination": "half a plane of Mg, with Y at 0.29 Å beneath it as cut"}, "method": {"name": "r²SCAN on a slab", "program": "dft", "known_error": "In our r²SCAN tests, work functions were 0.2 eV too low on average and up to 0.7 (37 faces of 16 crystals), and five elements' mean surface energies within 21% of measurement; compounds' are untested."}, "notes": ["The surface stress is rough: in our test on one face of a metal, it went from 0.8 to 1.9 N/m with the mesh and the thickness.", "The cut leaves half of one plane on each side, and a face that ends in a whole plane can have very different values.", "The slab is bare and stoichiometric. A learned potential (PET-OMat) chose its cut and starting positions, from which r²SCAN relaxed it. A reconstruction may have been missed, and no other thickness was tried."], "caution": "The crystal's structure or ground state is in some doubt; see the notes after the results.", "values": {"surface_energy_J_per_m2": 1.34, "work_function_eV": 3.01, "tensile_surface_stress_averaged_over_directions_N_per_m": 1.0, "outer_atoms_move_out_from_slab_middle_A": {"Mg": -0.26}}, "structure": {"cell": {"a": 4.525, "c": 8.354}, "sites": [["Y", "2c", "1/3", "2/3", 0.25], ["Mg", "2a", 0, 0, 0], ["Cu", "4f", "1/3", "2/3", 0.5896]], "relaxed_in": "r²SCAN", "starting_structure": "a calculated one from the Alexandria database", "slab": {"atoms": 48, "thickness_A": 10.6, "surface_cell": {"a": 4.52, "b": 18.46, "gamma": 90.0}}}, "ground_state": {"method": "r²SCAN", "program": "dft", "energy_above_hull_meV_per_atom": 20, "magnetic_order": "none"}, "notes_on_the_results": {"notes": ["The cut breaks 16.8 Y–Mg (3.34 Å), 14.4 Y–Cu (2.84 to 2.94 Å), 12.0 Mg–Cu (2.72 Å) and 7.2 Cu–Cu (3.01 Å) bonds per nm², for the two new faces together.", "Another cut of this face gives 1.35 J/m², as the mean of its two sides.", "The remaining notes are on the crystal's structure and ground state.", "Learned potentials relaxed some other structures of this formula and put them higher, and DFT didn't calculate them, so one may still be lower."]}, "run_times": {"this_property": ["The learned potential PET-OMat, first guess at the structure, which DFT may not use (8 atoms): 8 s on 4 vCPUs (Intel Xeon).", "The learned potential PET-OMat, screening and relaxations of candidate slabs, 3 runs (at most 112 atoms): from 42 s (1 face) to 3.2 min (13 faces) on 16 vCPUs (Intel Xeon), summing to 4.6 min.", "r²SCAN relaxation in a fixed cell, 5 runs (cell with vacuum): from 19 s (16 atoms, 64 k-points, 4 steps) to 98 s (48 atoms, 20 k-points, 4 steps) on 16 vCPUs, summing to 4.7 min.", "r²SCAN single point, 4 runs: from 10 s (8 atoms, 1,152 k-points) to 81 s (8 atoms, 1,368 k-points) on 4 vCPUs (AMD EPYC), summing to 2.7 min.", "r²SCAN single point, 6 runs: from 23 s (16 atoms, 714 k-points) to 65 s (48 atoms, 42 k-points, cell with vacuum) on 16 vCPUs (AMD EPYC), summing to 4.4 min.", "Together these used 3.9 vCPU-hours.", "These runs were for 5 cuts of its faces together."]}}